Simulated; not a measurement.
{"formula": "BaCrO4", "space_group": "Cmcm", "property": "band gap under pressure", "method": {"name": "r²SCAN, from cells of slightly less and more volume with the shape and atoms relaxed, at 0 K", "program": "dft", "known_error": "In our tests of r²SCAN on nine mostly stiff crystals without moments, the gap's dE/d ln V was on average 1.0 eV from the measured one and its dE/dP 7 meV per GPa, though a soft crystal's error per GPa can be many times that."}, "notes": ["The remaining notes are on the crystal's structure and ground state.", "In a chromate or an alkali metal's vanadate, the gap in r²SCAN can be too wide, as four were by 15 to 23% in our tests."], "caution": "Some of these results are doubtful; see the notes after them.", "structure": {"cell": {"a": 7.793, "b": 6.918, "c": 7.981}, "sites": [["Ba", "4c", 0, 0.1512, 0.25], ["Cr", "4c", 0, 0.6529, 0.25], ["O", "8f", 0, 0.2047, 0.5855], ["O", "8g", 0.1688, 0.5114, 0.25]], "relaxed_in": "r²SCAN", "starting_structure": "a calculated one from the Alexandria database"}, "values": {"gap_slope_with_pressure_meV_per_GPa": -18.4, "gap_slope_with_log_volume_eV": 0.8, "least_direct_gap_slope_with_log_volume_eV": 0.8, "hydrostatic_bulk_modulus_GPa": 43.5}, "measured": ["Measured on BaCrO4 (Pnma): bulk modulus 53.3 GPa (powder, synchrotron X-ray diffraction in a diamond-anvil cell with helium).", "Measured on BaCrO4 (Pnma): bulk modulus 53 GPa (high-pressure X-ray diffraction in methanol-ethanol)."], "ground_state": {"method": "r²SCAN", "program": "dft", "energy_above_hull_meV_per_atom": 36, "band_gap_eV": 2.94, "magnetic_order": "none"}, "notes_on_the_results": {"notes": ["With 2% less and more volume (steps of 0.02 in ln V), and the shape and atoms relaxed, the pressure changes by +0.91 and −0.83 GPa, which is a bulk modulus of 43.5 GPa. Each 1% of volume changes a by 0.42%, b by 0.23% and c by 0.35%.", "The r²SCAN gap changes by −17 meV when squeezed and by +15 meV when stretched, so dE/d ln V is 0.80 eV and dE/dP is −18.4 meV per GPa.", "The gap stays direct, so the least direct gap has nearly the same slope.", "A slope of under 1 eV in the volume is within the method's error, so even its sign is unsure.", "The remaining notes are on the crystal's structure and ground state.", "The crystal lies 36 meV per atom above another structure of this formula, one from the Materials Project in space group Pnma."]}, "run_times": {"this_property": ["r²SCAN relaxation in a fixed cell, 6 runs (12 atoms, 192 k-points): from 10 s (2 steps) to 13 s (5 steps) on 16 vCPUs (AMD EPYC), summing to 65 s.", "r²SCAN single point with band energies, 3 runs (12 atoms, 48 k-points, bands at 40 k-points): 12 s each on 4 vCPUs (Intel Xeon), summing to 36 s.", "Together these used 20 vCPU-minutes."]}}